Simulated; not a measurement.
{"formula": "Y4CoSb", "space_group": "P2_1/m", "property": "a calculation that gave no result", "of": {"calculation": "a calculation of field gradients", "settings": {"element": "Sb", "spin_orbit": false}}, "method": {"name": "a calculation of field gradients, for the crystal as relaxed in r²SCAN", "program": "dft"}, "notes": ["The remaining notes are on the crystal's structure and ground state.", "r²SCAN puts the magnetic metals Cr, Fe and Co too low in energy beside many of their compounds, so one that has been made can seem unstable, most of all where that element is among its competing phases.", "r²SCAN can give a metal moments that are too large, or that the real one lacks, and can choose the wrong order."], "structure": {"cell": {"a": 6.062, "b": 6.534, "c": 8.673, "beta": 110.42}, "sites": [["Y", "2e", 0.0557, 0.25, 0.4009], ["Y", "2e", 0.098, 0.25, 0.8874], ["Y", "4f", 0.4984, 0.5012, 0.2988], ["Co", "2e", 0.768, 0.25, 0.5734], ["Sb", "2e", 0.6978, 0.25, 0.0427]], "relaxed_in": "r²SCAN", "starting_structure": "a calculated one from the Alexandria database"}, "ground_state": {"method": "r²SCAN", "program": "dft", "energy_above_hull_meV_per_atom": 78, "magnetic_order": "antiferromagnetic"}, "notes_on_the_results": {"notes": ["The electrons settled in another state when they were calculated again."]}, "run_times": {"this_calculation": ["r²SCAN single point with electric field gradients, 5 runs (24 atoms, spin-polarised): from 5.2 min (150 k-points) to 8.9 min (288 k-points) on 16 vCPUs (Intel Xeon), summing to 32 min."]}}